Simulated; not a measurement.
{"formula": "Nb3Sb3O13", "space_group": "Cm", "property": "refractive index and optical absorption", "method": {"name": "r²SCAN by independent particles, moved to HSE06's gap, without excitons, local fields, phonons or spin–orbit coupling", "program": "dft", "known_error": "In our tests on 54 crystals with direct gaps over 1.2 eV, it missed the refractive index measured below the gap by 3% on average, while Abbe numbers were about a quarter too high, and absorption near the edge was often only half the measured."}, "notes": ["If p, d or f levels of Sb form a band edge, spin–orbit coupling mixes them, which can brighten a weak or forbidden transition, though not one that parity forbids.", "The onsets share the error of HSE06's gap. In our tests on 25 oxides of early transition metals to which it gave 2 to 4 eV, HSE06 missed the measured gap, mostly an edge of absorption, by 0.4 eV on average, and was usually too wide.", "Coordinates of k are in the reciprocal axes of the conventional cell.", "The remaining notes are on the crystal's structure and ground state.", "In a wide-gap oxide of Ti, V, Nb, Ta, Mo or W, the gap in r²SCAN is typically 0 to 15% below the measured edge of absorption, by our tests."], "structure": {"cell": {"a": 13.012, "b": 7.399, "c": 7.472, "beta": 124.83}, "sites": [["Nb", "2a", 0, 0, 0], ["Nb", "4b", 0.2497, 0.2487, 0.5287], ["Sb", "2a", 1.0031, 0, 0.5086], ["Sb", "4b", 0.2533, 0.2625, 0.0884], ["O", "2a", 0.0632, 0, 0.8129], ["O", "2a", 0.3035, 0, 0.5558], ["O", "2a", 0.6778, 0, 0.9969], ["O", "2a", 0.7027, 0, 0.4576], ["O", "2a", 0.9487, 0, 0.1988], ["O", "4b", 0.1228, 0.1908, 0.565], ["O", "4b", 0.1414, 0.1891, 0.1838], ["O", "4b", 0.3707, 0.3137, 0.416], ["O", "4b", 0.3815, 0.3154, 0.8192]], "relaxed_in": "r²SCAN", "starting_structure": "a calculated one from the Materials Project"}, "values": {"refractive_index_at_long_wavelengths": 2.1, "electronic_permittivity": 4.4, "refractive_index_at_589_nm": 2.18, "refractive_index_at_589_nm_by_polarisation": {"at 13° from c": 2.1, "at 47° from a": 2.15, "along b": 2.27}, "birefringence_at_long_wavelengths": 0.146, "birefringence_at_589_nm": 0.177, "abbe_number": 19, "onset_of_direct_absorption_at_1_per_μm_eV": 4.07, "onset_above_band_gap_eV": 0.17, "onset_of_direct_absorption_at_10_per_μm_eV": 4.23, "direct_absorption_at_589_nm_per_μm": 0, "efficiency_of_an_ideal_solar_cell_0.5_μm_thick_by_direct_absorption_percent": 0.0}, "ground_state": {"method": "r²SCAN", "program": "dft", "energy_above_hull_meV_per_atom": 30, "magnetic_order": "none"}, "notes_on_the_results": {"notes": ["Every transition is moved up by 0.77 eV, which makes the least direct gap 3.97 eV, as in HSE06. The band gap in HSE06 is 3.91 eV, and without phonons nothing is absorbed between the two.", "The transition across r²SCAN's least direct gap, at the zone-boundary point k = (1, 0, 0), is weak: its Kane energy 2|p|²/m is 0.03 eV, as a mean over polarisations. The first transition at that point whose mean Kane energy is 1 eV or more lies 1.36 eV higher.", "The polarisations' onsets lie close together: their spread, from where one reaches 1 per μm to where all do, is 0.05 eV.", "Up to 11 eV, the mean ε₂, smoothed, has a peak of 7.3 at 5.5 eV."]}, "run_times": {"this_property": ["HSE06 single point with band energies (19 atoms, 16 k-points, bands at 4 k-points): 39 s on 16 vCPUs (AMD EPYC).", "r²SCAN single point with independent-particle optics, 2 runs (19 atoms, 72 k-points): 44 s (1 k-point for the optics, 47 empty bands) and 20 min (77 empty bands) on 4 vCPUs (AMD EPYC).", "Together these used 91 vCPU-minutes."]}}